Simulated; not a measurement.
{"formula": "AlVO4", "space_group": "P-1", "property": "point defect", "of": {"defect": "interstitial O"}, "method": {"name": "HSE06 supercell at one k-point, with the atoms held where r²SCAN left them after a search in PBEsol, and corrected for its size", "program": "VASP 6.6.1, with our DFT code for the band gap and the permittivities, and pydefect 0.10.1 for the correction", "known_error": "This sort of defect wasn't checked systematically, but donors' levels deeper than 0.1 eV were 0.3 eV from measured ones on average, and anion vacancies' 0.5 eV."}, "notes": ["Charges from +4 to −2 were calculated, in a supercell of 108 atoms whose images lie 10.7 Å apart. There, at one mean-value k-point, away from Γ, VASP relaxed 22 defect structures with PBEsol, and then, with r²SCAN, the best at each charge that the defect held. A relaxation stops, often at its first step in the second functional, once it is predicted to gain under 4 meV more in the first or 8 meV in the second, and that gain is counted. One that runs out of steps may have up to 50 meV left. The size correction (after Kumagai and Oba) uses a static permittivity of 7.8 to 9.4 by axis.", "VASP then ran HSE06 on six of the defect's structures and on the perfect cell, with the atoms held. Those are the states that were stable in r²SCAN or might become so, and the hybrid hasn't tested any other charge. The valence-band top is the perfect cell's highest level, moved by r²SCAN's step from its k-point to the true top, and the gap of 4.7 eV is HSE06's by our DFT code.", "Each charge's spin was chosen in PBEsol, at a k-point that splits degenerate levels, so a higher one may be the true one. Only its likeliest places were calculated, so a lower one may have been missed. Only the nearest neighbours are listed, so longer bonds may be left out.", "The remaining notes are on the crystal's structure and ground state.", "In our tests on thirteen oxides of pentavalent V, the gap in r²SCAN was from 13% narrower than the measured one to 30% wider, and more often wider."], "caution": "Some of these results are doubtful; see the notes after them.", "values": {"host_band_gap_eV": 4.72, "stable_charges": [3, 2, 1, 0, -2], "transition_levels": [{"charges": "+3/+2", "above_valence_band_eV": 0.25, "below_conduction_band_eV": 4.47}, {"charges": "+2/+1", "above_valence_band_eV": 0.54, "below_conduction_band_eV": 4.18}, {"charges": "+1/0", "above_valence_band_eV": 1.25, "below_conduction_band_eV": 3.46}, {"charges": "0/-2", "above_valence_band_eV": 2.8, "below_conduction_band_eV": 1.91}]}, "structure": {"cell": {"a": 6.523, "b": 7.744, "c": 9.12, "alpha": 96.21, "beta": 107.21, "gamma": 101.43}, "sites": [["Al", "2i", 0.0372, 0.1926, 0.4924], ["Al", "2i", 0.2509, 0.8003, 0.0918], ["Al", "2i", 0.4609, 0.383, 0.7101], ["V", "2i", 0.0029, 0.4963, 0.7552], ["V", "2i", 0.196, 0.1002, 0.8438], ["V", "2i", 0.4831, 0.1997, 0.3751], ["O", "2i", 0.0426, 0.2007, 0.9255], ["O", "2i", 0.0492, 0.0233, 0.6427], ["O", "2i", 0.0492, 0.349, 0.3522], ["O", "2i", 0.1553, 0.3684, 0.6741], ["O", "2i", 0.1594, 0.5976, 0.9319], ["O", "2i", 0.2486, 0.6353, 0.2365], ["O", "2i", 0.2529, 0.7972, 0.5326], ["O", "2i", 0.2577, 0.935, 0.9342], ["O", "2i", 0.3546, 0.2267, 0.5239], ["O", "2i", 0.3582, 0.0093, 0.246], ["O", "2i", 0.4562, 0.2427, 0.8612], ["O", "2i", 0.4778, 0.3818, 0.2852]], "relaxed_in": "r²SCAN", "starting_structure": "a calculated one from the Materials Project"}, "ground_state": {"method": "r²SCAN", "program": "our DFT code", "energy_above_hull_meV_per_atom": 0, "magnetic_order": "none"}, "notes_on_the_results": {"notes": ["As the Fermi level rises through the gap, the defect's charge goes from +3 to +2, then +1, then 0, then −2. (+3/+2) lies 0.25 eV above the valence-band top and 4.47 eV below the conduction-band bottom. (+2/+1) lies 0.54 eV above the valence-band top and 4.18 eV below the conduction-band bottom. (+1/0) lies 1.25 eV above the valence-band top and 3.46 eV below the conduction-band bottom. (0/−2) lies 2.80 eV above the valence-band top and 1.91 eV below the conduction-band bottom. It takes more than one electron at once (negative U), and there the charge −1 lies 0.13 eV higher.", "Counting from the valence-band top, the study from r²SCAN's energies, in the same gap, has (+3/+2) at 0.22 eV; (+2/+1) at 0.53 eV; (+1/0) at 1.18 eV; (0/−1) at 2.52 eV; (−1/−2) at 2.70 eV.", "At a charge of −2, it has 2 Al at 1.80 Å and 1 V at 2.01 Å. At a charge of 0, it has 1 O at 1.50 Å and 1 Al at 1.81 Å, and one O atom has moved 0.8 Å away from it. At a charge of +1, with one unpaired electron and 90% of the atoms' spin on two O, it has 1 O at 1.35 Å. At a charge of +2, it has 2 O at 1.44 to 1.49 Å. At a charge of +3, with one unpaired electron and 85% of the atoms' spin on two O, it has 2 O at 1.33 to 1.45 Å, and one V atom has moved 0.7 Å away from it.", "At a charge of +3, HSE06 leaves a force of 2.4 eV/Å, net of any in the perfect cell, on an atom, so that state might gain up to some tenths of an eV by relaxing.", "That near the valence-band top, and at so high a charge, (+3/+2) may not lie in the gap at all, given the error of the correction for the cell's size.", "In the study in r²SCAN, the last hole at a charge of +3 and +2 is bound hardly more deeply, if at all, than one that traps itself in the perfect crystal, which gains 0.53 eV with its self-interaction avoided. So it may belong or pass to the host, and those charges may not be stable. In such a compound of V, HSE06's gap may be too wide as well as too narrow, and the levels' depths err with it."]}, "run_times": {"this_property": ["Our DFT code, r²SCAN single point (36 atoms, 24 k-points): 8 s on 16 vCPUs (AMD EPYC).", "Our DFT code, HSE06 single point with band energies (36 atoms, 12 k-points, bands at 4 k-points): 3.2 min on 16 vCPUs (AMD EPYC).", "Our DFT code, r²SCAN single point with band energies (36 atoms, 60 k-points, bands at 4 k-points): 13 s on 16 vCPUs (AMD EPYC).", "Our DFT code, r²SCAN DFPT Γ-point phonons, permittivity and Born charges with their ground state (36 atoms, 24 k-points, further k-points of its own for the field's response): 1.7 min on 16 vCPUs (AMD EPYC).", "pydefect, finite-size charge corrections, 27 runs: 2 to 3 s each on 4 vCPUs, summing to 55 s.", "Its runs, timed or not, include those on the perfect crystal, and the semilocal search for the defect's structures."]}}